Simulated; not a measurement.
{"formula": "C6H2Cl4", "space_group": "P2_1/c", "property": "band gap", "method": {"name": "HSE06, without phonons or spin–orbit coupling, but for the values that name the coupling", "program": "dft", "known_error": "In our tests on crystals of molecules or rare-gas atoms, HSE06's gap was 2 to 4.6 eV narrower than our G₀W₀'s and 3.8 narrower than one measured band gap, though 0.3 above one edge of absorption."}, "notes": ["Coordinates of k are in the reciprocal axes of the conventional cell."], "values": {"band_gap_eV": 4.49, "gap_type": "indirect", "valence_top_at": "Γ", "conduction_bottom_at": "zone-boundary point k = (0.5, 0, 0)", "least_direct_gap_eV": 4.7, "least_direct_gap_at": "Γ", "band_gap_with_spin_orbit_eV": 4.49}, "structure": {"cell": {"a": 3.723, "b": 10.341, "c": 9.65, "beta": 102.61}, "sites": [["C", "4e", 0.0088, 0.1285, 0.0432], ["C", "4e", 0.1897, 0.5938, 0.5908], ["C", "4e", 0.1986, 0.0343, 0.1344], ["H", "4e", 0.3375, 0.6667, 0.6613], ["Cl", "4e", 0.0179, 0.2117, 0.5936], ["Cl", "4e", 0.4457, 0.0742, 0.3012]], "relaxed_in": "r²SCAN+rVV10", "starting_structure": "a measured one, of the deuterated compound, from the Crystallography Open Database"}, "ground_state": {"method": "r²SCAN+rVV10", "program": "dft", "energy_above_hull_meV_per_atom": 159, "band_gap_eV": 3.68, "magnetic_order": "none"}, "notes_on_the_results": {"notes": ["Spin–orbit coupling doesn't change the gap in r²SCAN on this structure, and so is taken not to change HSE06's.", "The remaining notes are on the crystal's structure and ground state.", "Its volume ends 6% smaller than in the measured structure from which it began. The calculation leaves out thermal and zero-point expansion."]}, "run_times": {"this_property": ["HSE06 single point with band energies (24 atoms, 20 k-points, bands at 7 k-points): 17 s on 16 vCPUs (AMD EPYC).", "r²SCAN single point (24 atoms, 36 k-points): 13 s on 4 vCPUs (AMD EPYC).", "r²SCAN single point (24 atoms, 120 k-points): 8 s on 16 vCPUs (AMD EPYC).", "r²SCAN single point with band energies, 2 runs (24 atoms, 36 k-points): 7 s (bands at 24 k-points) and 13 s (bands at 93 k-points) on 16 vCPUs (AMD EPYC).", "r²SCAN single point with band energies (24 atoms, 36 k-points, bands at 9 k-points): 14 s on 4 vCPUs (AMD EPYC).", "r²SCAN+SOC single point with band energies (24 atoms, 36 k-points, with a search for the band edges over many further k-points): 14 s on 16 vCPUs (AMD EPYC).", "Together these used 18 vCPU-minutes.", "Of these, the runs added for a study of the band edges with spin–orbit coupling (methods run: r²SCAN, r²SCAN+SOC) used 13 vCPU-minutes.", "A calculation may also rest on runs that weren't added for it."]}}